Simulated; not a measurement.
{"formula": "InGa14Al", "space_group": "Amm2", "property": "orbital make-up of the electronic states", "method": {"name": "r²SCAN, with Löwdin's projections of the states", "program": "our DFT code", "known_error": "In our tests on 61 crystals, our DFT code and VASP agreed within 0.05 eV on a centre and 1 point on a share nine times in ten, but another choice of orbitals often changes a share by 10 to 60% of itself, and typically moves a centre by 0.1 eV, or by 0.3 for an early metal's d and 0.7 for a metal's p."}, "notes": ["Our DFT code projects the states on free atoms' orbitals, made orthogonal by Löwdin's method, and our own script averages over energy, so counts and shares are approximate.", "A shell's centre is the mean energy of the middle 80% of its filled states, over all its element's atoms, and its marks are the means around their 10% and 90% points. Its count includes its share of the bonds, so a formally empty shell has one too.", "Energies are from the Fermi level, and states are counted down to −17 eV. A shell may have gaps between its marks, so its centre is a mean and needn't be a level. Weight in a distant band can pull a mark far out, and the centre too.", "Densities of states are of both spins, and are converged to about 5%, except beside narrow peaks and in dips. Those at the Fermi level are averaged over about 0.1 eV, so beside a steep edge they take in its tail.", "The rest of the states lies in shells that aren't named, such as most elements' outer s, or in no orbital, as between the atoms.", "These states are calculated without spin–orbit coupling, which would split In 5p."], "values": {"filled_shells": {"In 5s": {"electrons_per_atom": 1.1, "centre_eV": -4.93, "lower_mark_eV": -9.7, "upper_mark_eV": -0.9}, "In 5p": {"electrons_per_atom": 1.8, "centre_eV": -4.56, "lower_mark_eV": -9.5, "upper_mark_eV": -0.8}, "Ga 4s": {"electrons_per_atom": 1.2, "centre_eV": -5.17, "lower_mark_eV": -10.0, "upper_mark_eV": -1.0}, "Ga 4p": {"electrons_per_atom": 1.8, "centre_eV": -4.41, "lower_mark_eV": -9.4, "upper_mark_eV": -0.7}, "Al 3p": {"electrons_per_atom": 1.8, "centre_eV": -4.69, "lower_mark_eV": -9.6, "upper_mark_eV": -0.8}}, "states_at_the_fermi_level_per_eV_per_atom": 0.35, "mean_states_per_eV_per_atom_in_ranges_from_the_fermi_level": {"−1.5 to 0 eV": 0.37, "−0.3 to 0 eV": 0.35, "0 to 0.3 eV": 0.37, "0 to 1.5 eV": 0.39}, "shares_at_the_fermi_level_percent": {"Ga 4p": 58, "Ga 4s": 27, "Al 3p": 4, "In 5p": 4, "In 5s": 2, "the rest": 5}, "states_at_the_fermi_level_per_eV_per_atom_of_its_element": {"In 5s": 0.11, "In 5p": 0.21, "Ga 4s": 0.11, "Ga 4p": 0.24, "Al 3p": 0.21}}, "structure": {"cell": {"a": 5.754, "b": 8.903, "c": 11.417}, "sites": [["In", "2a", 0, 0, 0], ["Ga", "2a", 0, 0, 0.254], ["Ga", "2a", 0, 0, 0.4953], ["Ga", "2b", 0.5, 0, -0.0007], ["Ga", "2b", 0.5, 0, 0.2402], ["Ga", "2b", 0.5, 0, 0.4886], ["Ga", "2b", 0.5, 0, 0.7522], ["Ga", "8f", 0.2519, 0.247, 0.3634], ["Ga", "8f", 0.2549, 0.2349, 0.6179], ["Al", "2a", 0, 0, 0.7404]], "relaxed_in": "r²SCAN", "starting_structure": "a calculated one from the Alexandria database"}, "ground_state": {"method": "r²SCAN", "program": "our DFT code", "energy_above_hull_meV_per_atom": 141, "magnetic_order": "none"}, "notes_on_the_results": {"notes": ["Within 1.5 eV of the Fermi level the density of states, per eV and atom and averaged over about 0.1 eV, is highest (0.43) at +1.10 eV. Within 1.5 eV of the Fermi level it is lowest (0.35) at +0.05 eV."]}, "run_times": {"this_property": ["Our DFT code, r²SCAN single point with density of states (16 atoms, 150 k-points, 1,200-point k-mesh for the density of states): 91 s on 16 vCPUs (AMD EPYC)."]}}